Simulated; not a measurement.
{"formula": "La2NiPdSi4", "space_group": "Amm2", "property": "Bader charges", "method": {"name": "r²SCAN, with Bader's analysis of the density", "program": "our DFT code", "known_error": "In our tests on over 100 crystals, our DFT code's and VASP's mean charges of an element differed by 0.01 e in the median, and by about 0.3 e at most, in perchlorates, where our DFT code's match a calculation with all the electrons."}, "notes": ["Sites are numbered by element in the order of the structure's list, and are given only where an element's atoms differ by 0.05 e or more.", "A Bader charge is not an oxidation state: in a salt it's usually smaller, and in an alloy it also counts how the atoms share the space.", "Our own script averages the atoms' charges, and gives any maximum of the density on a bond between two like atoms of a non-metal or metalloid to those atoms.", "Electrons between the atoms, as in an electride, count as an atom's unless the density has a maximum there."], "structure": {"cell": {"a": 4.157, "b": 4.284, "c": 16.921}, "sites": [["La", "2a", 0, 0, 0], ["La", "2b", 0.5, 0, 0.2121], ["Ni", "2a", 0, 0, 0.7869], ["Pd", "2b", 0.5, 0, 0.4245], ["Si", "2a", 0, 0, 0.3497], ["Si", "2a", 0, 0, 0.6477], ["Si", "2b", 0.5, 0, 0.5702], ["Si", "2b", 0.5, 0, 0.8505]], "relaxed_in": "r²SCAN", "starting_structure": "a calculated one from the Open Quantum Materials Database"}, "values": {"mean_charges_e": {"La": 1.5, "Ni": -0.7, "Pd": -1.19, "Si": -0.28}, "charges_of_unlike_sites_e": {"Si1": 0.14, "Si2": -0.7, "Si3": -0.69, "Si4": 0.12}, "mean_basin_volumes_Å3": {"La": 21.0, "Ni": 14.9, "Pd": 20.2, "Si": 18.4}}, "ground_state": {"method": "r²SCAN", "program": "our DFT code", "energy_above_hull_meV_per_atom": 10, "magnetic_order": "none"}, "run_times": {"this_property": ["Our DFT code, r²SCAN single point with Bader charges (8 atoms, 576 k-points): 47 s on 4 vCPUs (AMD EPYC)."]}}